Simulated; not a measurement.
{"formula": "NaNi2AtO6", "space_group": "R3", "property": "refractive index and optical absorption", "method": {"name": "r²SCAN+U by independent particles, moved to HSE06's gap, without excitons, local fields, phonons or spin–orbit coupling", "program": "dft", "known_error": "We have no test on magnets, and in our tests on 54 other crystals with direct gaps over 1.2 eV, it missed the refractive index measured below the gap by 3% on average."}, "notes": ["The onsets share the error of HSE06's gap. In our tests on 44 magnetic insulators of 3d metals, HSE06 missed the measured gap, mostly an edge of absorption, by 0.7 eV on average, and was usually too wide.", "The remaining notes are on the crystal's structure and ground state.", "Nearly all the compounds of At from which the hull is built are copies of like elements' compounds, so a missing competing phase is likelier than usual.", "Spin–orbit coupling, left out unless a result names it, is strong in At. In our r²SCAN tests it raised four astatides' formation energies by 0.2 eV per At atom, lowered KAtF₄'s by as much, and narrowed the astatides' gaps by up to 0.9 eV.", "In our tests on oxides of divalent Mn or Ni, the gap in r²SCAN with a U was mostly too narrow, by up to 1.8 eV.", "r²SCAN+U can choose the wrong magnetic order, or give one to a crystal that really has none."], "caution": "Some of these results are doubtful; see the notes after them.", "structure": {"cell": {"a": 5.289, "c": 14.428}, "sites": [["Na", "3a", 0, 0, 0], ["Ni", "3a", 0, 0, 0.2061], ["Ni", "3a", 0, 0, 0.7151], ["At", "3a", 0, 0, 0.518], ["O", "9b", -0.0001, 0.3235, 0.1185], ["O", "9b", 0.0704, 0.7116, 0.2759]], "relaxed_in": "r²SCAN+U (U = 2.4 eV on Ni)", "starting_structure": "a guess, made by putting other elements into another crystal's structure, with its cell estimated from like compounds, by learned potentials and a fit to DFT's volumes"}, "values": {"refractive_index_at_long_wavelengths": 2.29, "electronic_permittivity": 5.23, "refractive_index_at_589_nm": 2.74, "refractive_index_at_589_nm_by_polarisation": {"across c": 2.8, "along c": 2.61}, "birefringence_at_long_wavelengths": 0.092, "birefringence_at_589_nm": 0.184, "abbe_number": null, "onset_of_direct_absorption_at_1_per_μm_eV": 1.86, "onset_above_band_gap_eV": 0.28, "onset_of_direct_absorption_at_10_per_μm_eV": 2.25, "direct_absorption_at_589_nm_per_μm": 3.3, "efficiency_of_an_ideal_solar_cell_0.5_μm_thick_by_direct_absorption_percent": 22.0}, "ground_state": {"method": "r²SCAN+U", "program": "dft", "energy_above_hull_meV_per_atom": 77, "magnetic_order": "ferrimagnetic"}, "notes_on_the_results": {"notes": ["Every transition is moved up by 0.93 eV, which makes the least direct gap 1.71 eV, as in HSE06. The band gap in HSE06 is 1.58 eV, and without phonons nothing is absorbed between the two.", "The transition across r²SCAN+U's least direct gap, at Γ, is weak: its Kane energy 2|p|²/m is 0.12 eV, as a mean over polarisations (0.18 across c and 0.00 along c). That is summed over the 2 transitions within about 0.03 eV of the lowest. The first transition at that point whose mean Kane energy is 1 eV or more lies 0.90 eV higher.", "Some polarisation reaches 1 per μm at 1.81 eV, and at 1.98 eV all of them do, a spread of 0.18 eV. By axis, it is first reached at 1.81 eV across c and 1.98 eV along c.", "Up to 9 eV, the mean ε₂, smoothed by 0.1 eV, has peaks of 3.7 at 2.7 eV, 3.2 at 4.8 eV and 7.1 at 8.5 eV.", "Light of 589 nm lies above the direct gap, so the index there is the real part of a complex one, which we haven't tested and which can change fast with the wavelength. The mean index rises by 0.1100 from 656 to 486 nm, for an Abbe number of 15.8, which doesn't count, since the crystal absorbs at or near those wavelengths.", "Sunlight (AM1.5G) offers 26.2 mA/cm² above the band gap of 1.58 eV, of which a film 500 nm thick on a mirror, with no reflection at its front, absorbs 18.8 by direct transitions. With only the radiative loss of a perfect absorber with that gap, a film's efficiency would be 22.0%. That is as uncertain as the absorption near the edge.", "The shift exceeds the gap that it corrects, so the strength of the absorption near the edge is uncertain. Where that absorption is strong, the index is uncertain too, even at long wavelengths. In a magnet one shift for all transitions is crude, and those within an ion's own shell, which colour many such crystals, are missing. If p, d or f levels of At form a band edge, spin–orbit coupling mixes them, which can brighten a weak or forbidden transition, though not one that parity forbids, and can shrink the spread between polarisations.", "The remaining notes are on the crystal's structure and ground state.", "Its opposed Ni moments are equal, as in an antiferromagnet, and it counts as ferrimagnetic only because no symmetry relates their sites."]}, "run_times": {"this_property": ["HSE06 single point with band energies (10 atoms, 4×4×4 k-mesh, bands at 3 k-points, spin-polarised): 73 s on 16 vCPUs (Intel Xeon).", "r²SCAN+U single point with independent-particle optics, 2 runs (10 atoms, 7×7×7 k-mesh, spin-polarised): 84 s (1 k-point for the optics, 24 empty bands) and 26 min (38 empty bands, k·p interpolation between the k-points) on 4 vCPUs (Intel Xeon).", "Together these used 2.1 vCPU-hours."]}}